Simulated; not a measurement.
{"formula": "Ag3NpF8", "space_group": "I4/mmm", "property": "lattice thermal conductivity", "of": {"temperature_K": 300}, "method": {"name": "harmonic phonons by finite displacements in r²SCAN", "program": "Our DFT code for the forces and phonopy 4.13 for the interpolation, with our own scripts for the force constants and sums", "known_error": "In our tests of r²SCAN, 11 of 136 crystals with a measured structure had an imaginary mode, and in 7 crystals whose lowest mode was at 20i to 73i cm⁻¹, VASP's lay within 9 cm⁻¹ of it."}, "notes": ["The electrons are smeared by 0.15 eV, which weakens any anomaly that comes from the Fermi surface.", "The k-points can move a metal's low modes far: in our tests a denser mesh raised one by half in one metal, and made a large imaginary one real in another.", "Wavevectors q are in the reciprocal axes of the conventional cell.", "The vibrations are calculated without spin–orbit coupling, which can shift them with such heavy atoms.", "We haven't tested the vibrations of any compound of Np, Pu, Am or Cm against measurement.", "The remaining notes are on the crystal's structure and ground state.", "A partly filled 5f shell has several states in r²SCAN, and a calculation can end in one that is up to 0.1 eV per atom above the lowest, with another gap and another ranking of the magnetic orders.", "The ground state's moments on neptunium are the spins alone, without the orbital moments that spin–orbit coupling brings. The real moments on neptunium, and their order, may be quite different, or they may vanish.", "Without a U, r²SCAN can turn an insulating oxide or halide with moments into a metal.", "r²SCAN can give a metal moments that are too large, or that the real one lacks, and can choose the wrong order."], "caution": "The crystal's structure or ground state is in some doubt; see the notes after the results.", "structure": {"cell": {"a": 5.578, "c": 11.17}, "sites": [["Ag", "2a", 0, 0, 0], ["Ag", "4d", 0, 0.5, 0.25], ["Np", "2b", 0, 0, 0.5], ["F", "16m", 0.2313, 0.2313, 0.3849]], "relaxed_in": "r²SCAN", "starting_structure": "a calculated one, made by putting other elements into a structure from the Materials Project or the Crystallography Open Database and relaxing it with the learned potential PET-OMat"}, "values": {"conductivity_W_per_m_K": null}, "ground_state": {"method": "r²SCAN", "program": "our DFT code", "energy_above_hull_meV_per_atom": 0, "magnetic_order": "ferromagnetic"}, "notes_on_the_results": {"notes": ["No conductivity was calculated, since the Boltzmann equation needs every phonon to be real.", "There are imaginary modes at 2 of the 4 wavevectors that were calculated. The lowest calculated mode is 58i cm⁻¹ at the zone-boundary point q = (0, 0, 1). It has 100% of its kinetic energy on F, and moves the atoms mostly perpendicular to c. F moves furthest. So in r²SCAN the crystal would distort at 0 K, but that functional can invent such a mode in a magnetic metal. In our test it gave a stable ferromagnet (hcp Co) a mode of about 250i cm⁻¹ in two codes, where PBEsol has a real one at 266 cm⁻¹.", "The remaining notes are on the crystal's structure and ground state.", "The ground state's Fermi level lies about 0.2 eV below a gap of about 1.2 eV, with 1 hole between them for every 12 atoms. r²SCAN puts the filled 5f levels of neptunium too high and the empty ones too low, which can close a gap, and then makes its magnetic order unreliable."]}, "run_times": {"this_property": ["Our DFT code, r²SCAN single point, 64 runs (spin-polarised): from 33 s (12 atoms, 8×8×8 k-mesh) to 57 min (24 atoms, 512 k-points) on 16 vCPUs, summing to 14 h.", "phonopy, phonon spectrum and thermal properties from given force constants (12 atoms): 3 s on 4 vCPUs (AMD EPYC).", "phonopy, phonon density of states from given force constants (12 atoms): 2 s on 4 vCPUs (AMD EPYC).", "Together these used 221 vCPU-hours."]}}